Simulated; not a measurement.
{"formula": "W3O8", "space_group": "Cmmm", "property": "orbital make-up of the electronic states", "method": {"name": "r²SCAN+U (U = 3 eV on W), with Löwdin's projections of the states", "program": "our DFT code", "known_error": "In our tests on eleven compounds of Cr to Ni, VASP's U, which acts on other orbitals than our DFT code's, gave the d states 1 to 9 points more of the valence edge, in one made the lowest empty state another band's, and moved the d states' centre up by up to 0.4 eV and the anion's p down by up to 0.6 in the five where those were compared, while another choice of orbitals often changes a share by 10 to 60% of itself."}, "notes": ["Our DFT code projects the states on free atoms' orbitals, made orthogonal by Löwdin's method, and our own script averages over energy, so counts and shares are approximate.", "A shell's centre is the mean energy of the middle 80% of its filled states, over all its element's atoms, and its marks are the means around their 10% and 90% points. Its count includes its share of the bonds, so a formally empty shell has one too.", "What a shell has below the lowest energy that is counted, as in the 2s bands of N, O and F, is left out, so its count can be short.", "Energies are from the Fermi level, and states are counted down to −12 eV. A shell may have gaps between its marks, so its centre is a mean and needn't be a level. Weight in a distant band can pull a mark far out, and the centre too.", "The U lowers the filled states of the shell that it acts on and raises the empty ones, so these figures depend on its size.", "Densities of states are of both spins, and are converged to about 5%, except beside narrow peaks and in dips. Those at the Fermi level are averaged over about 0.1 eV, so beside a steep edge they take in its tail.", "The rest of the states lies in shells that aren't named, such as most elements' outer s, or in no orbital, as between the atoms. Most metals' empty p shells aren't projected on, so their neighbours' counts and shares take in part of that weight.", "These states are calculated without spin–orbit coupling, which would split W 5d.", "The remaining notes are on the crystal's structure and ground state.", "The magnetic orders were compared without spin–orbit coupling, which is strong on W, and can change which is lowest.", "r²SCAN+U can choose the wrong magnetic order, or give one to a crystal that really has none.", "A U can give moments to a compound with one d electron that really has none, as it does the metal SrVO₃, and VO₂, whose ions really pair."], "caution": "The crystal's structure or ground state is in some doubt; see the notes after the results.", "values": {"filled_shells": {"W 5d": {"electrons_per_atom": 3.1, "centre_eV": -6.05, "lower_mark_eV": -8.8, "upper_mark_eV": -1.4}, "O 2p": {"electrons_per_atom": 4.9, "centre_eV": -5.28, "lower_mark_eV": -8.3, "upper_mark_eV": -3.1}}, "states_at_the_fermi_level_per_eV_per_atom": 0.072, "mean_states_per_eV_per_atom_in_ranges_from_the_fermi_level": {"−1.5 to 0 eV": 0.086, "−0.3 to 0 eV": 0.078, "0 to 0.3 eV": 0.11, "0 to 1.5 eV": 0.21}, "shares_at_the_fermi_level_percent": {"W 5d": 77, "O 2p": 21, "the rest": 2}, "states_at_the_fermi_level_per_eV_per_atom_of_its_element": {"W 5d": 0.2, "O 2p": 0.021}}, "structure": {"cell": {"a": 6.367, "b": 10.494, "c": 3.788}, "sites": [["W", "2a", 0, 0, 0], ["W", "4i", 0, 0.3156, 0], ["O", "2b", 0.5, 0, 0], ["O", "2d", 0, 0, 0.5], ["O", "4j", 0, 0.3102, 0.5], ["O", "8p", 0.1855, 0.1516, 0]], "relaxed_in": "r²SCAN+U (U = 3 eV on W)", "starting_structure": "a calculated one from the Materials Project"}, "ground_state": {"method": "r²SCAN+U", "program": "our DFT code", "energy_above_hull_meV_per_atom": 14, "magnetic_order": "ferromagnetic"}, "notes_on_the_results": {"notes": ["Within 1.5 eV of the Fermi level the density of states, per eV and atom and averaged over about 0.1 eV, is highest (0.37) at the upper end of that range. Within 1.5 eV of the Fermi level it is lowest (0.046) at −1.15 eV.", "The remaining notes are on the crystal's structure and ground state.", "The electrons with a U may settle in several states, and this is the lowest that a search found in this cell.", "The crystal comes out as a metal with its U, which suits insulators: a U favours moments, and an order of charges or orbitals that would open a gap can be missed.", "A U works against bonds between atoms of Mo or W, and favours moments in their place: in our tests with r²SCAN, it removed the pairs of MoO₂'s measured structure, and took the real La₂Mo₂O₇ from 9 to 67 meV per atom above the hull. Here such atoms have moments and lie near enough to bond, so those moments, the structure and any gap may be false, and the crystal may seem more stable than it is."]}, "run_times": {"this_property": ["Our DFT code, r²SCAN+U single point with density of states (11 atoms, 441 k-points, 2,448-point k-mesh for the density of states, spin-polarised): 39 s on 16 vCPUs (AMD EPYC)."]}}